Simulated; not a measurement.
{"formula": "Sr2Bi2O5", "space_group": "P2_1/m", "property": "lattice thermal conductivity", "of": {"temperature_K": 600}, "method": {"name": "the phonons' Boltzmann equation with three-phonon, four-phonon and isotope scattering, and wave-like tunnelling between branches, on forces from r²SCAN", "program": "The DFT code, phono3py 4.13 and FourPhonon 1.3, with our own scripts for the force constants", "known_error": "In our test of r²SCAN near 300 K on 7 crystals with such strongly damped phonons, it was typically a factor of 1.4 from the measured value, and mostly too low."}, "notes": ["The crystal is taken as perfectly ordered, and any mixing of its elements on one kind of site, as in a solid solution, would usually lower the conductivity, and greatly if their masses differ widely.", "The conductivity is a mean over directions, for the perfect lattice as it is at 0 K, whether or not that survives to this temperature.", "The force constants were fitted to the forces in 78 randomly displaced supercells, with Born charges found by perturbation theory with r²SCAN.", "The strongest bonds set the cubic forces' share, which says little of a loosely held atom.", "The carriers' medians are weighted by the heat that each mode carries, and that of the free path needn't be the product of the other two. These medians follow whichever modes still carry the heat, so more scattering can raise them.", "Branches are counted from the lowest at each wavevector.", "The phonons' mesh has 441 wavevectors, and a listed mode's share of the heat is that of all its equivalent wavevectors together. The modes nearest Γ also stand for the longer waves that the mesh misses, so their shares, and those of the lowest frequencies, depend on the mesh.", "Tunnelling between branches is in the conductivity, and is left out of the shares of the heat and of the medians.", "The grains' walls are taken to scatter every phonon. The values by axis within one grain have the bulk crystal's tunnelling.", "An element's sites are numbered in the order in which the structure lists them.", "Wavevectors q are in the reciprocal axes of the conventional cell.", "The vibrations are calculated without spin–orbit coupling, which can shift them with such heavy atoms."], "caution": "Some of these results are doubtful; see the notes after them.", "structure": {"cell": {"a": 7.433, "b": 6.186, "c": 7.666, "beta": 104.49}, "sites": [["Sr", "2e", 0.1058, 0.25, 0.1495], ["Sr", "2e", 0.1325, 0.25, 0.6579], ["Bi", "2e", 0.617, 0.25, 0.0364], ["Bi", "2e", 0.6333, 0.25, 0.5256], ["O", "2e", 0.5162, 0.25, 0.7518], ["O", "4f", 0.1719, 0.5106, 0.4091], ["O", "4f", 0.1865, 0.5106, 0.9276]], "relaxed_in": "r²SCAN", "starting_structure": "a calculated one from the Materials Project"}, "values": {"conductivity_W_per_m_K": 1.7, "conductivity_by_axis_W_per_m_K": {"a": 1.2, "b": 1.9, "c": 1.9}, "principal_conductivities_W_per_m_K": [1.2, 1.9, 1.9], "isotopically_pure_conductivity_W_per_m_K": 1.7, "conductivity_in_100_nm_grains_W_per_m_K": 1.3, "conductivity_by_axis_within_one_100_nm_grain_W_per_m_K": {"a": 0.97, "b": 1.5, "c": 1.6}, "frequency_below_which_heat_is_carried_in_100_nm_grains_cm-1": {"50%": 41, "90%": 169}, "percent_of_heat_by_the_lowest_three_branches_in_100_nm_grains": 63, "lattice_thermal_diffusivity_mm2_per_s": 0.8, "isochoric_heat_capacity_MJ_per_m3_K": 2.09, "heat_carriers": {"median_free_path_nm": 20, "median_speed_km_per_s": 1.8, "median_lifetime_ps": 10, "percent_of_heat_capacity_that_carries_half_the_heat": 0.69}, "frequency_below_which_heat_is_carried_cm-1": {"50%": 34, "90%": 130}, "percent_of_heat_by_frequency_cm-1": {"0 to 25": 28, "25 to 50": 44, "50 to 75": 13, "75 to 100": 3, "100 to 125": 3, "125 to 150": 2, "150 to 175": 2, "175 to 200": 1, "200 to 225": 1, "225 to 250": 1, "over 250": 5}, "percent_of_heat_by_branch": {"1": 23, "2": 26, "3": 23, "4": 6, "5": 3, "6": 2, "7 to 54": 18}, "modes_that_carry_the_most_heat": [{"branch": 3, "at": "q = (0, 1/9, 0)", "equivalent_wavevectors": 2, "frequency_cm-1": 27, "speed_km_per_s": 4.3, "lifetime_ps": 32, "percent_of_heat": 4.1}, {"branch": 1, "at": "q = (1/7, 0, 0)", "equivalent_wavevectors": 2, "frequency_cm-1": 11, "speed_km_per_s": 1.7, "lifetime_ps": 130, "percent_of_heat": 2.8}, {"branch": 3, "at": "q = (0, 0, 1/7)", "equivalent_wavevectors": 2, "frequency_cm-1": 24, "speed_km_per_s": 3.6, "lifetime_ps": 26, "percent_of_heat": 2.5}, {"branch": 2, "at": "q = (0, 0, 1/7)", "equivalent_wavevectors": 2, "frequency_cm-1": 12, "speed_km_per_s": 1.9, "lifetime_ps": 91, "percent_of_heat": 2.4}, {"branch": 3, "at": "q = (0, 1/9, 1/7)", "equivalent_wavevectors": 4, "frequency_cm-1": 33, "speed_km_per_s": 3.5, "lifetime_ps": 14, "percent_of_heat": 2.1}, {"branch": 2, "at": "q = (0, 1/9, 1/7)", "equivalent_wavevectors": 4, "frequency_cm-1": 21, "speed_km_per_s": 2.3, "lifetime_ps": 29, "percent_of_heat": 2.0}, {"branch": 3, "at": "q = (1/7, 0, −1/7)", "equivalent_wavevectors": 2, "frequency_cm-1": 27, "speed_km_per_s": 3.4, "lifetime_ps": 23, "percent_of_heat": 2.0}, {"branch": 3, "at": "q = (1/7, 1/9, 0)", "equivalent_wavevectors": 4, "frequency_cm-1": 34, "speed_km_per_s": 3.8, "lifetime_ps": 11, "percent_of_heat": 1.9}], "heat_capacity_weighted_anharmonic_linewidth_percent_of_frequency": 6.7, "cubic_forces_at_classical_thermal_displacements_percent_of_harmonic": 27, "four_phonon_percent_of_heat_carrying_phonons_scattering": 12, "tunnelling_percent_of_conductivity": 19}, "ground_state": {"method": "r²SCAN", "program": "dft", "energy_above_hull_meV_per_atom": 0, "magnetic_order": "none"}, "notes_on_the_results": {"notes": ["The direction of the lowest principal value lies along the normal to b and c.", "The conductivity would be 12% higher without four-phonon scattering, and unchanged in the relaxation-time approximation.", "Our own correction for the longest sound waves, which phono3py's mesh samples poorly, gives 12% of the conductivity.", "Tunnelling isn't calculated again for the mean values without four-phonon scattering, with one isotope of each element and in grains, but is held at 0.32 W/(m K).", "By the fitted force constants, the lowest optical mode at Γ is 42 cm⁻¹, moving the atoms mostly along c, with 93% of its kinetic energy on Bi (49% on Bi1 and 45% on Bi2); and the lowest mode of the waves that double the cell, at q = (1/2, 0, 0), is 32 cm⁻¹, moving the atoms mostly along c, with 71% of its kinetic energy on Bi (36% on Bi2 and 35% on Bi1) and 19% on Sr (11% on Sr1). Under 40 cm⁻¹ the fit can be off by tens of cm⁻¹, and can hide a weak instability.", "At 600 K its phonons are strongly damped. Heat then also shifts their frequencies, which is left out, and can change the value by a third or more.", "A separate calculation of its harmonic spectrum, by frozen waves, found no imaginary mode at its own wavevectors.", "The remaining notes are on the crystal's structure and ground state.", "Without spin–orbit coupling, a wide gap in r²SCAN of an oxide of Bi is typically within about 10% of the measured edge of absorption."]}, "run_times": {"this_property": ["Drawing of randomly displaced supercells: 2 s on 4 vCPUs (Intel Xeon).", "r²SCAN single point, 68 runs: from 9 s (90 atoms, 2 k-points) to 45 s (90 atoms, 2×2×2 k-mesh) on 16 vCPUs, summing to 20 min.", "r²SCAN single point, 14 runs: from 19 s (54 atoms, 2 k-points) to 36 s (54 atoms, 4 k-points) on 4 vCPUs (AMD EPYC), summing to 7.0 min.", "r²SCAN DFPT permittivity and Born charges with their ground state (18 atoms, 48 k-points, further k-points of its own for the field's response): 42 s on 16 vCPUs (AMD EPYC).", "phono3py and FourPhonon, phonon Boltzmann transport with three-phonon scattering and randomly sampled four-phonon processes, after a fit of force constants to given forces (18 atoms, 441 three-phonon q-points): 6.1 min on 16 vCPUs (Intel Xeon).", "Together these used 7.7 vCPU-hours."]}}